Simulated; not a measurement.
{"formula": "SrMgAgSi2", "space_group": "I-4m2", "property": "plasma frequency and Fermi velocity", "method": {"name": "r²SCAN", "program": "The DFT code and BoltzTraP2 26.3.1", "known_error": "In our tests on 28 metals, its plasma frequencies missed the measured ones by 13% in the median and were mostly too high, most of all in the magnets Fe and FeSn, at 1.7 and 2.6 times the measured."}, "notes": ["BoltzTraP2 interpolated the bands from 180 irreducible k-points. The sums over the Fermi surface are at 300 K, without spin–orbit coupling. The plasma frequency is Drude's, unscreened. All electrons are taken to have one mean free path λ, which isn't calculated. Correlations that make electrons heavier are left out."], "values": {"plasma_frequency_eV": 4.31, "rms_fermi_velocity_1e5_m_per_s": 8.49, "resistivity_times_mean_free_path_1e-16_ohm_m2": 22.7, "lowest_plasma_frequency_eV": 4.0, "highest_plasma_frequency_eV": 4.45, "resistivity_times_mean_free_path_along_best_axis_1e-16_ohm_m2": 22.3, "resistivity_times_mean_free_path_along_worst_axis_1e-16_ohm_m2": 23.7}, "structure": {"cell": {"a": 4.374, "c": 11.005}, "sites": [["Sr", "2a", 0, 0, 0], ["Mg", "2c", 0, 0.5, 0.25], ["Ag", "2d", 0, 0.5, 0.75], ["Si", "4e", 0, 0, 0.3928]], "relaxed_in": "r²SCAN", "starting_structure": "a calculated one from the Open Quantum Materials Database"}, "ground_state": {"method": "r²SCAN", "program": "dft", "energy_above_hull_meV_per_atom": 10, "magnetic_order": "none"}, "notes_on_the_results": {"notes": ["The plasma frequency is 4.45 eV in the ab plane and 4.00 along c, with a root mean square of 4.31. On their own k-mesh, these sums have 0.21 states per eV and atom at the Fermi level.", "The resistivity times λ is 22.3 × 10⁻¹⁶ Ω m² in the ab plane and 23.7 along c, with a harmonic mean of 22.7."]}, "run_times": {"this_property": ["r²SCAN single point with band energies, 3 runs (5 atoms, 512 k-points): from 12 s (bands at 89 k-points) to 28 s (bands at 320 k-points) on 4 vCPUs (AMD EPYC), summing to 54 s.", "BoltzTraP2, band interpolation and Boltzmann transport, 2 runs (5 atoms, 2 bands): 6 s (89 irreducible k-points) and 6 s (180 irreducible k-points) on 4 vCPUs (AMD EPYC).", "Together these used 4.4 vCPU-minutes."]}}